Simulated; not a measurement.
{"series": "on Si(100)-(2×1), with one H on each dimer atom: a precursor of Si binds at Si–H and loses H as H₂", "what_changes": "the rest of the precursor", "about": "These values are gathered from the members' own records, and the series may have further members that aren't given here. A pair of members is compared in the methods that have both. The methods disagree on it if two put it in opposite orders, each by more than any stated margin, and it's otherwise too close to tell if one is within that margin. Signs are counted likewise. A percentage is null where the mean size is within the margin. Agreement between methods doesn't show that they're right.", "quantities": [{"quantity": "the barrier from the lowest earlier minimum on the surface to the saddle, in eV", "methods_and_checks": ["Plane-wave PAW DFT on slabs in VASP 6.6.1, with no zero-point terms. A learned potential proposed the structures, r²SCAN+rVV10 converged them, and any other method is a single point on those. This sort of step hasn't been checked against measurements. Where 17 of our saddles' energies from the gas were set against experiments, mostly for small molecules on silicon and metals, r²SCAN+rVV10 was off by 0.38 eV on average (70% of their mean size), and too low in 16. On the same structures the error was 0.30 eV (55%) in rev-vdW-DF2, 0.28 eV (51%) in RPBE. These checks, and any counts of repeated searches, are from calculations in our DFT code, another code. On our DFT code's structures for 81 cases, VASP's barriers and energies differed from that code's by a mean 0.016 eV in r²SCAN+rVV10 (1.4% of their mean size), by 0.009 eV or less in HSE06-D3(BJ) and RPBE (under 1%), and by 0.031 eV in rev-vdW-DF2 (3%). In the 38 quickest of 64 cases that were repeated whole, r²SCAN+rVV10's values differed by a median 0.013 eV (1%). But three of those searches ended with another path or site, and had values up to fourfold, or 1.5 eV, apart. RPBE has no dispersion term, so can put a state that dispersion binds, as it does a large adsorbed molecule, far too high. The methods' agreement is therefore also counted without it. A value “on a cluster” is a hybrid's on the slab, corrected to the named method on a cluster that is cut from it, and so isn't independent of that hybrid's."], "members": [{"member": "SiH₂Me₂", "r²SCAN+rVV10": 2.3, "CCSD(T) on a cluster": 2.62, "HSE06-D3(BJ)": 2.22, "rev-vdW-DF2": 2.09, "RPBE": 2.4, "ωB97M-V on a cluster": 2.5}, {"member": "SiH₃Me", "note": "Its own record lists a doubt.", "r²SCAN+rVV10": 2.42, "CCSD(T) on a cluster": 2.77, "HSE06-D3(BJ)": 2.39, "rev-vdW-DF2": 2.34, "RPBE": 2.64, "ωB97M-V on a cluster": 2.74}, {"member": "SiH₄", "r²SCAN+rVV10": 2.48, "CCSD(T) on a cluster": 2.93, "HSE06-D3(BJ)": 2.5, "rev-vdW-DF2": 2.41, "RPBE": 2.51, "ωB97M-V on a cluster": 2.85}], "agreement": {"margin": 0.03, "all methods but CCSD(T) on a cluster and RPBE and ωB97M-V on a cluster": {"on_each_member's_sign": {"agree": 3, "disagree": 0}, "on_each_pair's_order": {"agree": 3, "disagree": 0}}, "all methods": {"on_each_member's_sign": {"agree": 3, "disagree": 0}, "on_each_pair's_order": {"agree": 2, "disagree": 1}}, "HSE06-D3(BJ) against r²SCAN+rVV10": {"on_each_member's_sign": {"agree": 3, "disagree": 0}, "on_each_pair's_order": {"agree": 3, "disagree": 0}, "mean_difference": -0.03, "mean_absolute_difference_as_percent_of_the_mean_size": 1.8, "mean_absolute_difference_in_changes_between_members_as_percent_of_their_mean_size": 55.6}, "rev-vdW-DF2 against r²SCAN+rVV10": {"on_each_member's_sign": {"agree": 3, "disagree": 0}, "on_each_pair's_order": {"agree": 3, "disagree": 0}, "mean_difference": -0.12, "mean_absolute_difference_as_percent_of_the_mean_size": 5.0, "mean_absolute_difference_in_changes_between_members_as_percent_of_their_mean_size": 77.8}, "CCSD(T) on a cluster against r²SCAN+rVV10": {"on_each_member's_sign": {"agree": 3, "disagree": 0}, "on_each_pair's_order": {"agree": 3, "disagree": 0}, "mean_difference": 0.373, "mean_absolute_difference_as_percent_of_the_mean_size": 15.6, "mean_absolute_difference_in_changes_between_members_as_percent_of_their_mean_size": 72.2}, "RPBE against r²SCAN+rVV10": {"on_each_member's_sign": {"agree": 3, "disagree": 0}, "on_each_pair's_order": {"agree": 2, "disagree": 1}, "mean_difference": 0.117, "mean_absolute_difference_as_percent_of_the_mean_size": 4.9, "mean_absolute_difference_in_changes_between_members_as_percent_of_their_mean_size": 105.6}, "ωB97M-V on a cluster against r²SCAN+rVV10": {"on_each_member's_sign": {"agree": 3, "disagree": 0}, "on_each_pair's_order": {"agree": 3, "disagree": 0}, "mean_difference": 0.297, "mean_absolute_difference_as_percent_of_the_mean_size": 12.4, "mean_absolute_difference_in_changes_between_members_as_percent_of_their_mean_size": 94.4}}}, {"quantity": "the largest rise on the whole way from the reactants to the products, any desorption included, in eV", "methods_and_checks": ["Plane-wave PAW DFT on slabs in VASP 6.6.1, with no zero-point terms. A learned potential proposed the structures, r²SCAN+rVV10 converged them, and any other method is a single point on those. This sort of step hasn't been checked against measurements. Where 17 of our saddles' energies from the gas were set against experiments, mostly for small molecules on silicon and metals, r²SCAN+rVV10 was off by 0.38 eV on average (70% of their mean size), and too low in 16. On the same structures the error was 0.30 eV (55%) in rev-vdW-DF2, 0.28 eV (51%) in RPBE. These checks, and any counts of repeated searches, are from calculations in our DFT code, another code. On our DFT code's structures for 81 cases, VASP's barriers and energies differed from that code's by a mean 0.016 eV in r²SCAN+rVV10 (1.4% of their mean size), by 0.009 eV or less in HSE06-D3(BJ) and RPBE (under 1%), and by 0.031 eV in rev-vdW-DF2 (3%). In the 38 quickest of 64 cases that were repeated whole, r²SCAN+rVV10's values differed by a median 0.013 eV (1%). But three of those searches ended with another path or site, and had values up to fourfold, or 1.5 eV, apart. RPBE has no dispersion term, so can put a state that dispersion binds, as it does a large adsorbed molecule, far too high. The methods' agreement is therefore also counted without it. A value “on a cluster” is a hybrid's on the slab, corrected to the named method on a cluster that is cut from it, and so isn't independent of that hybrid's."], "members": [{"member": "SiH₂Me₂", "r²SCAN+rVV10": 2.3, "CCSD(T) on a cluster": 2.62, "HSE06-D3(BJ)": 2.22, "rev-vdW-DF2": 2.09, "RPBE": 2.63, "ωB97M-V on a cluster": 2.5}, {"member": "SiH₃Me", "note": "Its own record lists a doubt.", "r²SCAN+rVV10": 2.42, "CCSD(T) on a cluster": 2.77, "HSE06-D3(BJ)": 2.39, "rev-vdW-DF2": 2.34, "RPBE": 2.81, "ωB97M-V on a cluster": 2.74}, {"member": "SiH₄", "r²SCAN+rVV10": 2.48, "CCSD(T) on a cluster": 2.93, "HSE06-D3(BJ)": 2.5, "rev-vdW-DF2": 2.41, "RPBE": 2.69, "ωB97M-V on a cluster": 2.85}], "agreement": {"margin": 0.03, "all methods but CCSD(T) on a cluster and RPBE and ωB97M-V on a cluster": {"on_each_member's_sign": {"agree": 3, "disagree": 0}, "on_each_pair's_order": {"agree": 3, "disagree": 0}}, "all methods": {"on_each_member's_sign": {"agree": 3, "disagree": 0}, "on_each_pair's_order": {"agree": 2, "disagree": 1}}, "HSE06-D3(BJ) against r²SCAN+rVV10": {"on_each_member's_sign": {"agree": 3, "disagree": 0}, "on_each_pair's_order": {"agree": 3, "disagree": 0}, "mean_difference": -0.03, "mean_absolute_difference_as_percent_of_the_mean_size": 1.8, "mean_absolute_difference_in_changes_between_members_as_percent_of_their_mean_size": 55.6}, "rev-vdW-DF2 against r²SCAN+rVV10": {"on_each_member's_sign": {"agree": 3, "disagree": 0}, "on_each_pair's_order": {"agree": 3, "disagree": 0}, "mean_difference": -0.12, "mean_absolute_difference_as_percent_of_the_mean_size": 5.0, "mean_absolute_difference_in_changes_between_members_as_percent_of_their_mean_size": 77.8}, "CCSD(T) on a cluster against r²SCAN+rVV10": {"on_each_member's_sign": {"agree": 3, "disagree": 0}, "on_each_pair's_order": {"agree": 3, "disagree": 0}, "mean_difference": 0.373, "mean_absolute_difference_as_percent_of_the_mean_size": 15.6, "mean_absolute_difference_in_changes_between_members_as_percent_of_their_mean_size": 72.2}, "RPBE against r²SCAN+rVV10": {"on_each_member's_sign": {"agree": 3, "disagree": 0}, "on_each_pair's_order": {"agree": 2, "disagree": 1}, "mean_difference": 0.31, "mean_absolute_difference_as_percent_of_the_mean_size": 12.9, "mean_absolute_difference_in_changes_between_members_as_percent_of_their_mean_size": 100.0}, "ωB97M-V on a cluster against r²SCAN+rVV10": {"on_each_member's_sign": {"agree": 3, "disagree": 0}, "on_each_pair's_order": {"agree": 3, "disagree": 0}, "mean_difference": 0.297, "mean_absolute_difference_as_percent_of_the_mean_size": 12.4, "mean_absolute_difference_in_changes_between_members_as_percent_of_their_mean_size": 94.4}}}, {"quantity": "the saddle's energy from the gas, in eV", "methods_and_checks": ["Plane-wave PAW DFT on slabs in VASP 6.6.1, with no zero-point terms. A learned potential proposed the structures, r²SCAN+rVV10 converged them, and any other method is a single point on those. This sort of step hasn't been checked against measurements. Where 17 of our saddles' energies from the gas were set against experiments, mostly for small molecules on silicon and metals, r²SCAN+rVV10 was off by 0.38 eV on average (70% of their mean size), and too low in 16. On the same structures the error was 0.30 eV (55%) in rev-vdW-DF2, 0.28 eV (51%) in RPBE. These checks, and any counts of repeated searches, are from calculations in our DFT code, another code. On our DFT code's structures for 81 cases, VASP's barriers and energies differed from that code's by a mean 0.016 eV in r²SCAN+rVV10 (1.4% of their mean size), by 0.009 eV or less in HSE06-D3(BJ) and RPBE (under 1%), and by 0.031 eV in rev-vdW-DF2 (3%). In the 38 quickest of 64 cases that were repeated whole, r²SCAN+rVV10's values differed by a median 0.013 eV (1%). But three of those searches ended with another path or site, and had values up to fourfold, or 1.5 eV, apart. RPBE has no dispersion term, so can put a state that dispersion binds, as it does a large adsorbed molecule, far too high. The methods' agreement is therefore also counted without it. A value “on a cluster” is a hybrid's on the slab, corrected to the named method on a cluster that is cut from it, and so isn't independent of that hybrid's."], "members": [{"member": "SiH₂Me₂", "r²SCAN+rVV10": 2.03, "CCSD(T) on a cluster": 2.27, "HSE06-D3(BJ)": 1.82, "rev-vdW-DF2": 1.78, "RPBE": 2.63, "ωB97M-V on a cluster": 2.14}, {"member": "SiH₃Me", "note": "Its own record lists a doubt.", "r²SCAN+rVV10": 2.2, "CCSD(T) on a cluster": 2.46, "HSE06-D3(BJ)": 2.06, "rev-vdW-DF2": 2.08, "RPBE": 2.81, "ωB97M-V on a cluster": 2.42}, {"member": "SiH₄", "r²SCAN+rVV10": 2.29, "CCSD(T) on a cluster": 2.66, "HSE06-D3(BJ)": 2.2, "rev-vdW-DF2": 2.19, "RPBE": 2.69, "ωB97M-V on a cluster": 2.58}], "agreement": {"margin": 0.03, "all methods but CCSD(T) on a cluster and RPBE and ωB97M-V on a cluster": {"on_each_member's_sign": {"agree": 3, "disagree": 0}, "on_each_pair's_order": {"agree": 3, "disagree": 0}}, "all methods": {"on_each_member's_sign": {"agree": 3, "disagree": 0}, "on_each_pair's_order": {"agree": 2, "disagree": 1}}, "HSE06-D3(BJ) against r²SCAN+rVV10": {"on_each_member's_sign": {"agree": 3, "disagree": 0}, "on_each_pair's_order": {"agree": 3, "disagree": 0}, "mean_difference": -0.147, "mean_absolute_difference_as_percent_of_the_mean_size": 6.7, "mean_absolute_difference_in_changes_between_members_as_percent_of_their_mean_size": 46.2}, "rev-vdW-DF2 against r²SCAN+rVV10": {"on_each_member's_sign": {"agree": 3, "disagree": 0}, "on_each_pair's_order": {"agree": 3, "disagree": 0}, "mean_difference": -0.157, "mean_absolute_difference_as_percent_of_the_mean_size": 7.2, "mean_absolute_difference_in_changes_between_members_as_percent_of_their_mean_size": 57.7}, "CCSD(T) on a cluster against r²SCAN+rVV10": {"on_each_member's_sign": {"agree": 3, "disagree": 0}, "on_each_pair's_order": {"agree": 3, "disagree": 0}, "mean_difference": 0.29, "mean_absolute_difference_as_percent_of_the_mean_size": 13.3, "mean_absolute_difference_in_changes_between_members_as_percent_of_their_mean_size": 50.0}, "RPBE against r²SCAN+rVV10": {"on_each_member's_sign": {"agree": 3, "disagree": 0}, "on_each_pair's_order": {"agree": 2, "disagree": 1}, "mean_difference": 0.537, "mean_absolute_difference_as_percent_of_the_mean_size": 24.7, "mean_absolute_difference_in_changes_between_members_as_percent_of_their_mean_size": 80.8}, "ωB97M-V on a cluster against r²SCAN+rVV10": {"on_each_member's_sign": {"agree": 3, "disagree": 0}, "on_each_pair's_order": {"agree": 3, "disagree": 0}, "mean_difference": 0.207, "mean_absolute_difference_as_percent_of_the_mean_size": 9.5, "mean_absolute_difference_in_changes_between_members_as_percent_of_their_mean_size": 69.2}}}, {"quantity": "the adsorption energy, in eV", "methods_and_checks": ["Plane-wave PAW DFT on slabs in VASP 6.6.1, with no zero-point terms. A learned potential proposed the structures, r²SCAN+rVV10 converged them, and any other method is a single point on those. This sort of step hasn't been checked against measurements. Where 17 of our saddles' energies from the gas were set against experiments, mostly for small molecules on silicon and metals, r²SCAN+rVV10 was off by 0.38 eV on average (70% of their mean size), and too low in 16. On the same structures the error was 0.30 eV (55%) in rev-vdW-DF2, 0.28 eV (51%) in RPBE. These checks, and any counts of repeated searches, are from calculations in our DFT code, another code. On our DFT code's structures for 81 cases, VASP's barriers and energies differed from that code's by a mean 0.016 eV in r²SCAN+rVV10 (1.4% of their mean size), by 0.009 eV or less in HSE06-D3(BJ) and RPBE (under 1%), and by 0.031 eV in rev-vdW-DF2 (3%). In the 38 quickest of 64 cases that were repeated whole, r²SCAN+rVV10's values differed by a median 0.013 eV (1%). But three of those searches ended with another path or site, and had values up to fourfold, or 1.5 eV, apart. RPBE has no dispersion term, so can put a state that dispersion binds, as it does a large adsorbed molecule, far too high. The methods' agreement is therefore also counted without it. A value “on a cluster” is a hybrid's on the slab, corrected to the named method on a cluster that is cut from it, and so isn't independent of that hybrid's."], "members": [{"member": "SiH₂Me₂", "r²SCAN+rVV10": -0.27, "CCSD(T) on a cluster": -0.35, "HSE06-D3(BJ)": -0.4, "rev-vdW-DF2": -0.3, "RPBE": 0.23, "ωB97M-V on a cluster": -0.37}, {"member": "SiH₃Me", "note": "Its own record lists a doubt.", "r²SCAN+rVV10": -0.22, "CCSD(T) on a cluster": -0.31, "HSE06-D3(BJ)": -0.33, "rev-vdW-DF2": -0.26, "RPBE": 0.17, "ωB97M-V on a cluster": -0.31}, {"member": "SiH₄", "r²SCAN+rVV10": -0.2, "CCSD(T) on a cluster": -0.27, "HSE06-D3(BJ)": -0.3, "rev-vdW-DF2": -0.22, "RPBE": 0.18, "ωB97M-V on a cluster": -0.28}], "agreement": {"margin": 0.03, "all methods but CCSD(T) on a cluster and RPBE and ωB97M-V on a cluster": {"on_each_member's_sign": {"agree": 3, "disagree": 0}, "on_each_pair's_order": {"agree": 2, "disagree": 0, "too_close_to_tell": 1}}, "all methods": {"on_each_member's_sign": {"agree": 0, "disagree": 3}, "on_each_pair's_order": {"agree": 0, "disagree": 2, "too_close_to_tell": 1}}, "HSE06-D3(BJ) against r²SCAN+rVV10": {"on_each_member's_sign": {"agree": 3, "disagree": 0}, "on_each_pair's_order": {"agree": 2, "disagree": 0, "too_close_to_tell": 1}, "mean_difference": -0.113, "mean_absolute_difference_as_percent_of_the_mean_size": 49.3, "mean_absolute_difference_in_changes_between_members_as_percent_of_their_mean_size": 42.9}, "rev-vdW-DF2 against r²SCAN+rVV10": {"on_each_member's_sign": {"agree": 3, "disagree": 0}, "on_each_pair's_order": {"agree": 2, "disagree": 0, "too_close_to_tell": 1}, "mean_difference": -0.03, "mean_absolute_difference_as_percent_of_the_mean_size": 13.0, "mean_absolute_difference_in_changes_between_members_as_percent_of_their_mean_size": 28.6}, "CCSD(T) on a cluster against r²SCAN+rVV10": {"on_each_member's_sign": {"agree": 3, "disagree": 0}, "on_each_pair's_order": {"agree": 2, "disagree": 0, "too_close_to_tell": 1}, "mean_difference": -0.08, "mean_absolute_difference_as_percent_of_the_mean_size": 34.8, "mean_absolute_difference_in_changes_between_members_as_percent_of_their_mean_size": 28.6}, "RPBE against r²SCAN+rVV10": {"on_each_member's_sign": {"agree": 0, "disagree": 3}, "on_each_pair's_order": {"agree": 0, "disagree": 2, "too_close_to_tell": 1}, "mean_difference": 0.423, "mean_absolute_difference_as_percent_of_the_mean_size": 184.1, "mean_absolute_difference_in_changes_between_members_as_percent_of_their_mean_size": 171.4}, "ωB97M-V on a cluster against r²SCAN+rVV10": {"on_each_member's_sign": {"agree": 3, "disagree": 0}, "on_each_pair's_order": {"agree": 2, "disagree": 0, "too_close_to_tell": 1}, "mean_difference": -0.09, "mean_absolute_difference_as_percent_of_the_mean_size": 39.1, "mean_absolute_difference_in_changes_between_members_as_percent_of_their_mean_size": 28.6}}}, {"quantity": "the reaction energy, in eV", "methods_and_checks": ["Plane-wave PAW DFT on slabs in VASP 6.6.1, with no zero-point terms. A learned potential proposed the structures, r²SCAN+rVV10 converged them, and any other method is a single point on those. This sort of step hasn't been checked against measurements. Where 17 of our saddles' energies from the gas were set against experiments, mostly for small molecules on silicon and metals, r²SCAN+rVV10 was off by 0.38 eV on average (70% of their mean size), and too low in 16. On the same structures the error was 0.30 eV (55%) in rev-vdW-DF2, 0.28 eV (51%) in RPBE. These checks, and any counts of repeated searches, are from calculations in our DFT code, another code. On our DFT code's structures for 81 cases, VASP's barriers and energies differed from that code's by a mean 0.016 eV in r²SCAN+rVV10 (1.4% of their mean size), by 0.009 eV or less in HSE06-D3(BJ) and RPBE (under 1%), and by 0.031 eV in rev-vdW-DF2 (3%). In the 38 quickest of 64 cases that were repeated whole, r²SCAN+rVV10's values differed by a median 0.013 eV (1%). But three of those searches ended with another path or site, and had values up to fourfold, or 1.5 eV, apart. RPBE has no dispersion term, so can put a state that dispersion binds, as it does a large adsorbed molecule, far too high. The methods' agreement is therefore also counted without it. A value “on a cluster” is a hybrid's on the slab, corrected to the named method on a cluster that is cut from it, and so isn't independent of that hybrid's."], "members": [{"member": "SiH₂Me₂", "r²SCAN+rVV10": -0.25, "CCSD(T) on a cluster": -0.26, "HSE06-D3(BJ)": -0.39, "rev-vdW-DF2": -0.34, "RPBE": 0.16, "ωB97M-V on a cluster": -0.21}, {"member": "SiH₃Me", "note": "Its own record lists a doubt.", "r²SCAN+rVV10": -0.19, "CCSD(T) on a cluster": -0.2, "HSE06-D3(BJ)": -0.31, "rev-vdW-DF2": -0.28, "RPBE": 0.11, "ωB97M-V on a cluster": -0.15}, {"member": "SiH₄", "r²SCAN+rVV10": -0.17, "CCSD(T) on a cluster": -0.15, "HSE06-D3(BJ)": -0.27, "rev-vdW-DF2": -0.24, "RPBE": 0.02, "ωB97M-V on a cluster": -0.12}], "agreement": {"margin": 0.03, "all methods but CCSD(T) on a cluster and RPBE and ωB97M-V on a cluster": {"on_each_member's_sign": {"agree": 3, "disagree": 0}, "on_each_pair's_order": {"agree": 2, "disagree": 0, "too_close_to_tell": 1}}, "all methods": {"on_each_member's_sign": {"agree": 0, "disagree": 2, "too_close_to_tell": 1}, "on_each_pair's_order": {"agree": 0, "disagree": 3}}, "HSE06-D3(BJ) against r²SCAN+rVV10": {"on_each_member's_sign": {"agree": 3, "disagree": 0}, "on_each_pair's_order": {"agree": 2, "disagree": 0, "too_close_to_tell": 1}, "mean_difference": -0.12, "mean_absolute_difference_as_percent_of_the_mean_size": 59.0, "mean_absolute_difference_in_changes_between_members_as_percent_of_their_mean_size": 50.0}, "rev-vdW-DF2 against r²SCAN+rVV10": {"on_each_member's_sign": {"agree": 3, "disagree": 0}, "on_each_pair's_order": {"agree": 2, "disagree": 0, "too_close_to_tell": 1}, "mean_difference": -0.0833, "mean_absolute_difference_as_percent_of_the_mean_size": 41.0, "mean_absolute_difference_in_changes_between_members_as_percent_of_their_mean_size": 25.0}, "CCSD(T) on a cluster against r²SCAN+rVV10": {"on_each_member's_sign": {"agree": 3, "disagree": 0}, "on_each_pair's_order": {"agree": 2, "disagree": 0, "too_close_to_tell": 1}, "mean_difference": 0.0, "mean_absolute_difference_as_percent_of_the_mean_size": 6.6, "mean_absolute_difference_in_changes_between_members_as_percent_of_their_mean_size": 37.5}, "RPBE against r²SCAN+rVV10": {"on_each_member's_sign": {"agree": 0, "disagree": 2, "too_close_to_tell": 1}, "on_each_pair's_order": {"agree": 0, "disagree": 2, "too_close_to_tell": 1}, "mean_difference": 0.3, "mean_absolute_difference_as_percent_of_the_mean_size": 147.5, "mean_absolute_difference_in_changes_between_members_as_percent_of_their_mean_size": 275.0}, "ωB97M-V on a cluster against r²SCAN+rVV10": {"on_each_member's_sign": {"agree": 3, "disagree": 0}, "on_each_pair's_order": {"agree": 2, "disagree": 0, "too_close_to_tell": 1}, "mean_difference": 0.0433, "mean_absolute_difference_as_percent_of_the_mean_size": 21.3, "mean_absolute_difference_in_changes_between_members_as_percent_of_their_mean_size": 12.5}}}]}